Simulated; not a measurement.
{"formula": "RbCe2Br6", "space_group": "C2/c", "property": "band gap", "method": {"name": "HSE06, without phonons or spin–orbit coupling", "program": "dft", "known_error": "We have no test on such magnets, and in our tests on 44 magnetic insulators of 3d metals HSE06 missed the measured gap by 0.7 eV on average."}, "notes": ["Coordinates of k are in the reciprocal axes of the conventional cell.", "The remaining notes are on the crystal's structure and ground state.", "r²SCAN+U can choose the wrong magnetic order, or give one to a crystal that really has none."], "caution": "The crystal's structure or ground state is in some doubt; see the notes after the results.", "values": {"band_gap_eV": 0.95, "gap_type": "direct", "valence_top_at": "zone-boundary point k = (1, 0, 0)", "conduction_bottom_at": "zone-boundary point k = (1, 0, 0)", "least_direct_gap_eV": 0.95, "sizes_of_the_largest_moments_within_atomic_spheres_μB": {"Ce": 1.28}}, "structure": {"cell": {"a": 15.987, "b": 12.779, "c": 7.967, "beta": 115.92}, "sites": [["Rb", "4e", 0, 0.1805, 0.25], ["Ce", "8f", 0.2363, 0.4232, 0.9239], ["Br", "8f", 0.1282, 0.0423, 0.6717], ["Br", "8f", 0.1306, 0.4057, 0.5076], ["Br", "8f", 0.1374, 0.2608, 0.0388]], "relaxed_in": "r²SCAN+U (U = 1 eV on Ce)", "starting_structure": "a calculated one from the Alexandria database"}, "ground_state": {"method": "r²SCAN+U", "program": "dft", "energy_above_hull_meV_per_atom": 29, "band_gap_eV": 0.19, "magnetic_order": "ferromagnetic", "kind_of_order_is_decided_in_this_method": false}, "notes_on_the_results": {"notes": ["Both edges belong to the majority spin.", "The remaining notes are on the crystal's structure and ground state.", "The magnetic order is undecided, since the lowest states are too close to rank with confidence.", "An order of the f orbitals shifts atoms by up to 0.06 Å, which is averaged out in the structure that is given."]}, "run_times": {"this_property": ["HSE06 single point with band energies, 3 runs (18 atoms, 12 k-points, spin-polarised): from 23 min (bands at 5 k-points) to 50 min (bands at 6 k-points) on 32 vCPUs (Intel Xeon), summing to 98 min.", "PBEsol+U single point, 2 runs (18 atoms, 4 k-points, spin-polarised): 31 s to 8.1 min each on 4 vCPUs (Intel Xeon).", "PBEsol+U search for the lowest filling of the orbitals (18 atoms, 4 k-points, spin-polarised, light settings): 72 s on 4 vCPUs (Intel Xeon).", "Together these used 53 vCPU-hours."]}}